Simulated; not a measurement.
{"formula": "SrSn(PO4)2", "space_group": "C2/c", "property": "Seebeck coefficient against doping and temperature", "of": {"carriers": "holes"}, "method": {"name": "Boltzmann equation at a constant relaxation time, on HSE06's bands with spin–orbit coupling, as our own script fitted them to its levels and r²SCAN's", "program": "The DFT code and BoltzTraP2 26.3.1"}, "notes": ["BoltzTraP2 interpolated the bands from 168 k-points that symmetry leaves distinct, and misses further points near the edges by about 2 meV.", "Each mass is that of one parabolic band with as many holes and the same conductivity or Seebeck coefficient.", "The values without an axis are for grains of all orientations side by side. In so low a symmetry the axes are the conductivity's principal ones, which are found anew at each doping and temperature.", "While one sign of carrier conducts, the coefficient depends on how the relaxation time changes with energy, and not on its length. The second set of values has scattering in proportion to the density of states, which in doped crystals missed measurements by more, nearly always falling short, and sometimes had the wrong sign.", "Doping only moves the Fermi level in the static crystal's bands, which is crude at 10²¹ per cm³. Phonon drag and polarons are left out, and whether the crystal can be so doped or so heated isn't calculated.", "The remaining notes are on the crystal's structure and ground state.", "The gap in r²SCAN is typically 20 to 30% too narrow, by our tests."], "caution": "Some of these results are doubtful; see the notes after them.", "values": {"net_doping_per_cm3": [1e+18, 1e+19, 1e+20, 1e+21], "seebeck_coefficient_microvolt_per_K": {"300 K": [612, 415, 225, 86], "600 K": [716, 518, 323, 146], "900 K": [773, 574, 377, 188]}, "seebeck_coefficient_with_scattering_by_density_of_states_microvolt_per_K": {"300 K": [548, 350, 164, 20], "600 K": [641, 443, 247, 70], "900 K": [700, 502, 304, 116]}, "seebeck_coefficient_by_axis_microvolt_per_K": {"best conducting": {"300 K": [613, 416, 227, 86], "600 K": [713, 515, 319, 139], "900 K": [764, 566, 368, 177]}, "second": {"300 K": [615, 417, 228, 96], "600 K": [727, 529, 334, 159], "900 K": [784, 586, 388, 199]}, "third": {"300 K": [600, 402, 210, 48], "600 K": [696, 498, 302, 137], "900 K": [777, 579, 383, 206]}}, "conductivity_over_relaxation_time_1e18_per_ohm_m_s": {"300 K": [0.012, 0.12, 1.2, 9.9], "600 K": [0.0095, 0.095, 0.93, 7.8], "900 K": [0.0067, 0.067, 0.66, 5.8]}, "conductivity_over_relaxation_time_by_axis_1e18_per_ohm_m_s": {"best conducting": {"300 K": [0.02, 0.2, 2.0, 17], "600 K": [0.016, 0.16, 1.5, 13], "900 K": [0.011, 0.11, 1.1, 9.0]}, "second": {"300 K": [0.012, 0.12, 1.2, 10], "600 K": [0.01, 0.1, 0.98, 8.6], "900 K": [0.0074, 0.074, 0.73, 6.6]}, "third": {"300 K": [0.0045, 0.045, 0.43, 2.6], "600 K": [0.0029, 0.029, 0.28, 2.1], "900 K": [0.002, 0.02, 0.2, 1.6]}}, "fermi_level_below_the_valence_band_top_eV": {"300 K": [-0.12, -0.06, 0.01, 0.12], "600 K": [-0.3, -0.19, -0.06, 0.08], "900 K": [-0.53, -0.35, -0.17, 0.03]}, "conductivity_mass_in_electron_masses": {"300 K": [2.3, 2.3, 2.3, 2.8], "600 K": [3.0, 3.0, 3.0, 3.6], "900 K": [4.2, 4.2, 4.3, 4.9]}, "seebeck_mass_in_electron_masses": {"300 K": [2.5, 2.5, 2.6, 3.0], "600 K": [2.8, 2.8, 2.8, 2.9], "900 K": [2.9, 2.9, 2.9, 2.9]}, "highest_power_factor_over_relaxation_time_1e10_W_per_m_K2_s": {"300 K": 7.7, "600 K": 17, "900 K": 20}, "doping_at_that_power_factor_per_cm3": {"300 K": 5e+20, "600 K": 8e+20, "900 K": 1e+21}, "seebeck_coefficient_at_that_power_factor_microvolt_per_K": {"300 K": 120, "600 K": 164, "900 K": 188}, "gap_of_these_bands_eV": 5.83}, "structure": {"cell": {"a": 16.746, "b": 5.24, "c": 8.133, "beta": 115.98}, "sites": [["Sr", "4e", 0, 0.6796, 0.25], ["Sn", "4c", 0.25, 0.25, 0], ["P", "8f", 0.1416, 0.2383, 0.258], ["O", "8f", 0.0513, 0.2801, 0.1012], ["O", "8f", 0.1416, 0.0197, 0.8544], ["O", "8f", 0.1584, 0.459, 0.3983], ["O", "8f", 0.2209, 0.2297, 0.2127]], "relaxed_in": "r²SCAN", "starting_structure": "a measured one from the Crystallography Open Database"}, "ground_state": {"method": "r²SCAN", "program": "dft", "energy_above_hull_meV_per_atom": 0, "magnetic_order": "none"}, "notes_on_the_results": {"notes": ["The bands are r²SCAN's, corrected by a fit to HSE06's own levels at 37 k-points. Near the edges the fit misses a point that is left out of it by about 5 meV, on average.", "The bands have a gap of 5.83 eV, against a gap of 4.68 eV in r²SCAN with spin–orbit coupling.", "Within 0.3 eV of their top, the valence bands have maxima at the zone-boundary point k = (1, 0, 0) (one valley), at the zone-boundary point k = (0, 0, 0.5) (one valley, 0.12 eV lower) and at the zone-boundary point k = (1, 0, 0) (one valley, 0.27 eV lower). Here k is in the reciprocal axes of the conventional cell. Valleys with a barrier of under 15 meV between them count as one.", "The highest power factor is sought among the dopings of 10¹⁷ to 10²¹ per cm³ that give the coefficient the carriers' own sign, and leave the Fermi level within 0.5 eV of the gap. At 900 K it is still rising at one of those limits."], "on_the_method": {"known_error": "In our only tests with gaps over 1 eV in r²SCAN, on three oxides and TiCoSb, whose gaps reach 2.2 eV, it fell short of all 14 measured coefficients, typically by a third."}}, "run_times": {"this_property": ["r²SCAN+SOC single point with band energies, 5 runs (24 atoms, 36 k-points): from 21 s (bands at 7 k-points) to 61 s (bands at 63 k-points) on 16 vCPUs (AMD EPYC), summing to 3.8 min.", "Gaussian-process model of a hybrid's correction to the bands, 3 runs: 1 to 2 s each on 4 vCPUs (Intel Xeon), summing to 4 s.", "HSE06+SOC single point with band energies, 3 runs (24 atoms, 16 k-points, light settings): from 2.0 min (bands at 12 k-points) to 2.3 min (bands at 9 k-points) on 32 vCPUs (AMD EPYC), summing to 6.5 min.", "BoltzTraP2, band interpolation and Boltzmann transport (24 atoms, 14 bands, 168 irreducible k-points): 5 s on 4 vCPUs (Intel Xeon).", "BoltzTraP2, band interpolation and search for valleys (24 atoms, 14 bands, 168 irreducible k-points): 3 s on 4 vCPUs (Intel Xeon).", "Together these used 4.5 vCPU-hours."]}}